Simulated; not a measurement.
{"material": "amorphous As₃₈Se₆₂", "family": "infrared chalcogenide glasses", "design": {"base": "As", "second": "Se", "second_percent": 62, "third": null, "third_percent": 0, "fourth": null, "fourth_percent": 0}, "nominal_atomic_percent": {"As": 38.0, "Se": 62.0}, "method": "A learned potential (a NEP) cooled 6 melts of about 100 atoms (starting temperature 1200 K) at 0.7 K/ps, under 0.3 GPa, and another, PET-MAD, annealed them. r²SCAN+rVV10 then relaxed each glass's atoms and volume at 0 K. The melts were cooled under a load, which was chosen to bring six trial glasses near their measured densities. So fast a quench leaves more disorder than a real glass has, and the composition may really crystallise or unmix. VASP then calculated the cells in r²SCAN+rVV10 at one k-point, without spin. A cell counts as relaxed if no force is over 0.15 eV/Å. A learned potential proposes how the ions follow a strain or a field, and directions in which it slides are pinned. That can leave one cell's modulus a fifth too high. The moduli are Voigt's averages, an upper bound. Neighbours are counted within 0.4 Å of the sum of their covalent radii but not across four-membered rings, and their means are over the atoms. The mean bond length averages each kind of bond's median. The formation energy is from the elements' crystals and molecules, whose runs had their own cutoff and k-meshes, with no correction. The electrons' responses are plain r²SCAN's. The spectrum is of independent electrons on a finer mesh, with the empty bands raised by HSE06's shift. Tauc's line is fitted where α is 100,000 to 400,000 per cm. The index is at 1550 nm, from that spectrum alone. The index leaves out the defects' absorption, below the Tauc gap or under 0.25 eV in r²SCAN. A nearly gapless cell's index can be a fifth from the others'.", "check_against_measurements": {"summary": "Against measurements on chalcogenide films and glasses, this method's mean error, and its root-mean-square error in a change, were: density 3% low and 4% (32 cases, and 1 with no value); Young's modulus 14% low and 20% (32 cases); index 7% high and 11% (18 cases); dielectric constant κ 4% high and 24% (8 cases, and 2 with no value); Tauc gap 22% low and 29% (27 cases). Over amorphous materials of all sorts, they were 1% high and 2% for 50 bond lengths, and 1% high and 13% for 53 coordination numbers. Between like materials the Tauc gap did no better than predicting no change. There were too few cases to judge dielectric constant κ. No formation energy or thermal conductivity was compared.", "properties": {"density": {"bar": "met", "least_change_taken_as_resolved": "10%"}, "Young's modulus": {"bar": "missed, with an error in a change of 20%, against a bar of 13% and 44% for predicting no change", "least_change_taken_as_resolved": "22%"}, "refractive index": {"bar": "missed, with an error in a change of 11%, against a bar of 3.5% and 22% for predicting no change", "least_change_taken_as_resolved": "13%"}, "mean bond length": {"bar": "missed, with an error in a change of 2.7% among films, against a bar of 2% and 22% for predicting no change", "least_change_taken_as_resolved": "4%"}, "mean coordination number": {"bar": "missed, with an error in a change of 13% (15% among films), against a bar of 10% and 69% for predicting no change", "least_change_taken_as_resolved": "17%"}}, "failed": {"Tauc gap, between like materials": "an error in a change of 29%, against a bar of 9% and 24% for predicting no change"}}, "remarks": ["Tauc's line is fitted to the cells' mean r²SCAN spectrum of independent electrons, raised by that much, where α is 100,000 to 400,000 cm⁻¹."], "density_g_per_cm3": {"mean": 4.422, "standard_error": 0.006, "cells": 6}, "youngs_modulus_gpa": {"mean": 14.038, "standard_error": 0.693, "cells": 6}, "refractive_index": {"mean": 2.862, "standard_error": 0.015, "cells": 4}, "static_dielectric_constant": {"mean": 11.34, "standard_error": 0.063, "cells": 3}, "tauc_gap_ev": {"mean": 1.544, "standard_error": 0.04, "cells": 4}, "mean_coordination": {"mean": 2.377, "standard_error": 0.003, "cells": 6}, "mean_bond_length_angstrom": {"mean": 2.424, "standard_error": 0.001, "cells": 6}, "formation_energy_ev_per_atom": {"mean": -0.031, "standard_error": 0.002, "cells": 6}, "reuss_lower_bound_on_youngs_modulus_gpa": 11.801, "neighbours": {"As": {"As": {"number": 0.149, "median_distance_angstrom": 2.525}, "Se": {"number": 2.851, "median_distance_angstrom": 2.426}}, "Se": {"As": {"number": 1.747, "median_distance_angstrom": 2.426}, "Se": {"number": 0.247, "median_distance_angstrom": 2.352}}}, "spectrum": {"note": "Near and below the gap it includes the defect states that so fast a quench leaves.", "photon_energy_ev": [0.5, 1.0, 1.5, 2.0, 2.5, 3.0, 3.5, 4.0, 4.5], "epsilon_2": [0.0, 0.611, 0.181, 1.666, 4.997, 7.918, 9.334, 10.004, 9.93]}, "notes_on_the_results": {"remarks": ["Cell 3 gave no response to a field. Its gap in r²SCAN is under 0.25 eV, which is too narrow for a finite field.", "HSE06's highest filled and lowest empty levels at Γ, which may be a defect's, lie 1.72, 1.54, 0.16, 1.69 eV apart in the cells. It puts the six levels on each side of the gap 0.49 eV further apart, on average, than r²SCAN does.", "The cells' own indices are 2.837, 2.896, 2.836, 2.879, and those cells' mean density is 4.422 g/cm³."]}, "run_times": ["melt and quench on a learned NEP in LAMMPS, and an anneal on PET-MAD-S 1.6, 6 runs (100 atoms): 657 to 1,009 s each on 4 vCPUs (AMD EPYC, Intel Xeon).", "r²SCAN+rVV10 relaxation in VASP, 6 runs (100 atoms): 292 to 2,862 s each on 16 vCPUs (AMD EPYC, Intel Xeon).", "r²SCAN response to a field in VASP, 3 runs (100 atoms): 1,009 to 1,067 s each on 16 vCPUs (Intel Xeon).", "r²SCAN+rVV10 force constants in VASP, 3 runs (100 atoms): 443 to 638 s each on 16 vCPUs (AMD EPYC, Intel Xeon).", "r²SCAN+rVV10 elastic constants in VASP, 6 runs (100 atoms): 639 to 935 s each on 16 vCPUs (AMD EPYC, Intel Xeon).", "HSE06 levels in VASP, 4 runs (100 atoms): 150 to 204 s each on 16 vCPUs (Intel Xeon).", "r²SCAN optical spectrum in VASP, 4 runs (100 atoms): 371 to 1,327 s each on 16 vCPUs (AMD EPYC, Intel Xeon).", "r²SCAN response to a field in VASP, with no result: 55 s on 16 vCPUs (Intel Xeon)."]}